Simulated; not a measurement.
{"formula": "MnRhP", "space_group": "P-62m", "property": "relaxed structure and formation energy", "method": {"name": "r²SCAN", "program": "dft", "known_error": "On magnetic metals in our tests, it missed measured formation enthalpies by 0.08 eV per atom and volumes by 2% on average. Its competing phases and elements may have used any of our builds. Put on one zero, their energies agreed within 0.13 meV per atom in nine of ten, but about one magnetic run in fifty ended in another state."}, "notes": ["A learned potential took the relaxation's first steps, and DFT finished it. No distortion of lower symmetry was looked for, except any that an order of spins or orbitals brings, so the crystal may be unstable against one.", "The hull is built from a list of measured and predicted phases of these elements, in the same method. Most of those were relaxed by a learned potential and then loosely by DFT, which in a few left the potential's cell as it was.", "In our tests the cohesive energies of 22 transition metals missed by 0.4 eV per atom on average, and a compound carries its elements' errors in proportion.", "The states at the Fermi level are averaged over about 0.1 eV.", "A label such as P1 counts that element's sites, in the structure's order.", "A real form can lie above another if it is made at high pressure or temperature. DFT can also misrank two forms, as r²SCAN puts rutile above anatase, and hcp Co above bcc.", "r²SCAN can give a metal moments that are too large, or that the real one lacks, and can choose the wrong order.", "r²SCAN's large moments on Mn made several metals' volumes over 5% too large in our tests."], "caution": "Some of these results are doubtful; see the notes after them.", "structure": {"cell": {"a": 6.233, "c": 3.594}, "sites": [["Mn", "3f", 0.4075, 0, 0], ["Rh", "3g", 0.7392, 0, 0.5], ["P", "1a", 0, 0, 0], ["P", "2d", "1/3", "2/3", 0.5]], "relaxed_in": "r²SCAN", "before_relaxation": {"source": "a calculated one from the Materials Project", "space_group": "P-62m", "cell": {"a": 5.996, "c": 3.682}, "sites": [["Mn", "3f", 0.3948, 0, 0], ["Rh", "3g", 0.735, 0, 0.5], ["P", "1a", 0, 0, 0], ["P", "2d", "1/3", "2/3", 0.5]]}}, "values": {"formation_energy_eV_per_atom": -0.745, "energy_above_hull_meV_per_atom": 7, "cohesive_energy_eV_per_atom": 4.76, "band_gap_eV": 0.0, "states_at_fermi_level_per_eV_per_atom": 0.27, "unenhanced_sommerfeld_coefficient_mJ_per_K2_per_mol_of_atoms": 0.64, "density_g_per_cm3": 7.78, "volume_Å3_per_atom": 13.43, "magnetic_order": "antiferromagnetic", "kind_of_order_is_decided_in_this_method": true, "net_moment_μB_per_formula_unit": 0.0, "dimensions_of_bonding": 3, "is_polar": false, "nearest_neighbours_Å": {"Rh–P": 2.34, "Mn–P": 2.54}, "neighbours": {"Mn": "5 P (1 at 2.54 and 4 at 2.61 Å) and 6 Rh (2 at 2.74 and 4 at 2.86 Å)", "Rh": "4 P (2 at 2.34 and 2 at 2.42 Å), 6 Mn (2 at 2.74 and 4 at 2.86 Å) and 2 Rh at 2.82 Å [RhP₄ tetrahedron, angles 96 to 115°]", "P1": "6 Rh at 2.42 Å and 3 Mn at 2.54 Å [PRh₆Mn₃ tricapped trigonal prism]", "P2": "3 Rh at 2.34 Å and 6 Mn at 2.61 Å"}, "shortest_distances_of_other_pairs_Å": {"Mn–Mn": 3.27}, "lowest_mixture_of_other_formulas": [{"formula": "Mn2P", "space_group": "Pnma", "share_of_atoms": 0.5, "formation_energy_eV_per_atom": -0.553, "structure_is_by_analogy": true}, {"formula": "Rh2P", "space_group": "Fm-3m", "share_of_atoms": 0.5, "formation_energy_eV_per_atom": -0.844, "structure_is_from": "the Materials Project"}], "energy_above_that_mixture_meV_per_atom": -46}, "measured": ["The measured magnetic order is ferromagnetic, at 2 K, by neutron diffraction, on a powder (Karube et al., Advanced Science, 2026).", "The measured Curie temperature is about 375 K, by magnetometry, on a single crystal (Karube et al., Advanced Science, 2026).", "The measured direction of the moments is along c, at 2 K, by magnetometry, on a single crystal (Karube et al., Advanced Science, 2026).", "The measured anomalous Hall conductivity is about 280 S/cm, in size, with the magnetisation along c, at 2 K, by Hall measurements, on a single crystal (Karube et al., Advanced Science, 2026).", "A real order can be non-collinear, or repeat over a longer distance than any of the few arrangements that are calculated.", "Measured: saturation moment per atom 1.067 μB (single crystal, 2 K, SQUID magnetometry).", "Measured: saturation moment per atom 1 μB (4.2 K, magnetization)."], "notes_on_the_results": {"notes": ["Through its 5 P, Mn shares edges with 6 Mn and 6 Rh, and corners with 10 Mn (Mn–P–Mn 120 to 138°) and 6 Rh. Through its 4 P, Rh shares edges with 6 Mn and 2 Rh, and corners with 6 Mn and 10 Rh (Rh–P–Rh 96 to 141°).", "The formation energy is relative to antiferromagnetic δ-Mn (lower in r²SCAN than its usual form), fcc Rh and black P (measured enthalpies usually start from red P or else from white P, which lies higher).", "The crystal lies 7 meV per atom above another structure of this formula, one built by analogy with a form of MnCoP, in space group Pnma. That structure has a formation energy of −0.752 eV per atom and 13.4 Å³ per atom, and is listed with 12 atoms in its primitive cell. On its own mesh of k-points, that structure's gap is zero in r²SCAN (a full calculation may find another magnetic order, and a gap that differs by about 1 eV).", "The Mn₂P in the mixture lies 18 meV per atom below a measured form, which is in space group P-62m (COD 1539073).", "The relaxed crystal is itself among the listed phases, one from the Materials Project, and the Materials Project or the COD lists a sample in its space group.", "In its magnetic order, a distortion shifts atoms by up to 0.02 Å, which is averaged out in the structure that is given.", "It has no gap, as the valence and conduction bands overlap, by at least 0.67 eV."]}, "run_times": {"relaxation_and_ground_state": ["r²SCAN single point, 6 runs (9 atoms, spin-polarised): from 12 s (112 k-points) to 36 s (896 k-points) on 4 vCPUs (AMD EPYC), summing to 2.1 min.", "r²SCAN single point, 12 runs (spin-polarised): from 9 s (9 atoms, 539 k-points, light settings) to 66 s (36 atoms, 256 k-points) on 16 vCPUs (AMD EPYC), summing to 4.6 min.", "r²SCAN relaxation, 4 runs (spin-polarised): from 11 s (9 atoms, 396 k-points, 6 steps) to 66 s (36 atoms, 108 k-points, 5 steps) on 16 vCPUs (AMD EPYC), summing to 2.1 min.", "r²SCAN single point with band energies, 3 runs (36 atoms, 256 k-points, spin-polarised): from 1.8 min (bands at 36 k-points) to 3.2 min (bands at 157 k-points) on 16 vCPUs (AMD EPYC), summing to 7.7 min.", "Together these used 4.0 vCPU-hours."]}}